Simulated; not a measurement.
{"formula": "ZnCrVO4", "space_group": "Imma", "property": "lattice thermal conductivity", "of": {"temperature_K": 300}, "method": {"name": "harmonic phonons by finite displacements in r²SCAN+U", "program": "Our DFT code for the forces and phonopy 4.13 for the interpolation, with our own scripts for the force constants and sums", "known_error": "In our tests of r²SCAN, 11 of 136 crystals with a measured structure had an imaginary mode, and in 7 crystals whose lowest mode was at 20i to 73i cm⁻¹, VASP's lay within 9 cm⁻¹ of it."}, "notes": ["Its magnetic state has less symmetry than its space group, as has any distortion that comes with it, which can split modes, and where it makes two kinds of one named point, the softer is listed.", "Wavevectors q are in the reciprocal axes of the conventional cell.", "The remaining notes are on the crystal's structure and ground state.", "In our tests on oxides, the gap in r²SCAN with a U missed measured ones by 0.5 eV on average, and was about as often too wide as too narrow.", "r²SCAN+U can choose the wrong magnetic order, or give one to a crystal that really has none."], "caution": "Some of these results are doubtful; see the notes after them.", "values": {"conductivity_W_per_m_K": null}, "structure": {"cell": {"a": 5.93, "b": 5.894, "c": 8.392}, "sites": [["Zn", "4e", 0, 0.25, 0.6239], ["Cr", "4c", 0.25, 0.25, 0.25], ["V", "4a", 0, 0, 0], ["O", "8h", 0, 0.0234, 0.2421], ["O", "8i", 0.2299, 0.25, 0.0118]], "relaxed_in": "r²SCAN+U (U = 1 eV on Cr and 1 eV on V)", "starting_structure": "a calculated one from the Alexandria database"}, "ground_state": {"method": "r²SCAN+U", "program": "our DFT code", "energy_above_hull_meV_per_atom": 5, "magnetic_order": "ferrimagnetic"}, "notes_on_the_results": {"notes": ["No conductivity was calculated, since the Boltzmann equation needs every phonon to be real.", "There are imaginary modes at 4 of the 6 wavevectors that were calculated. The lowest calculated mode is 1242i cm⁻¹ at the zone-boundary point q = (0, 0, 1). It has 81% of its kinetic energy on O and 19% on Cr. O moves furthest. So the crystal, as calculated, would distort at 0 K. But the noise in the force constants is put at 7.68 eV/Å², far above the usual. With a Hubbard U that can mean that the slightest shifts rearrange the electrons, so that the forces aren't proportional to them. The size of that frequency then means little.", "With a Hubbard U, so large an imaginary mode, beside unusually noisy force constants, probably means that the electrons' calculated state is itself unstable, or nearly so, to an order of charges or orbitals that its cell or symmetry leaves out. It then doesn't show that the real crystal distorts. So none of its frequencies counts as a value.", "Its d or f orbitals are ordered, and how its modes split depends on which of their states the search found."]}, "run_times": {"this_property": ["Our DFT code, r²SCAN+U single point, 121 runs (spin-polarised): from 34 s (14 atoms, 192 k-points) to 11 min (28 atoms, 96 k-points) on 16 vCPUs (AMD EPYC), summing to 4.9 h.", "Our DFT code, PBEsol+U single point, 4 runs (14 atoms, spin-polarised): from 9 s (48 k-points, light settings) to 15 s (4×4×4 k-mesh) on 4 vCPUs (AMD EPYC), summing to 47 s.", "Our DFT code, PBEsol+U search for the lowest filling of the orbitals, 2 runs (14 atoms, 16 k-points, spin-polarised, light settings): 6 to 32 s each on 4 vCPUs (AMD EPYC).", "Our DFT code, PBEsol+U relaxation, 2 runs (14 atoms, spin-polarised): 14 s (4×4×4 k-mesh, 7 steps) and 16 s (300 k-points, 2 steps) on 16 vCPUs (AMD EPYC).", "Our DFT code, PBEsol+U single point with band energies, 3 runs (14 atoms, 300 k-points, spin-polarised): from 12 s (bands at 35 k-points) to 17 s (bands at 134 k-points) on 16 vCPUs (AMD EPYC), summing to 42 s.", "Our DFT code, PBEsol+U DFPT permittivity and Born charges with their ground state (14 atoms, 144 k-points, further k-points of its own for the field's response, spin-polarised): 2.0 min on 16 vCPUs (AMD EPYC).", "phonopy, phonon spectrum and thermal properties from given force constants (14 atoms): 10 s on 4 vCPUs (AMD EPYC).", "phonopy, phonon density of states from given force constants (14 atoms): 5 s on 4 vCPUs (AMD EPYC).", "Together these used 79 vCPU-hours."]}}